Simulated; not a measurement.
{"formula": "RhAuBi4", "space_group": "C2/c", "property": "Bader charges", "method": {"name": "r²SCAN+rVV10, with Bader's analysis of the density", "program": "our DFT code", "known_error": "In our tests on over 100 crystals, our DFT code's and VASP's mean charges of an element differed by 0.01 e in the median, and by about 0.3 e at most, in perchlorates, where our DFT code's match a calculation with all the electrons."}, "notes": ["A Bader charge is not an oxidation state: in a salt it's usually smaller, and in an alloy it also counts how the atoms share the space.", "Our own script averages the atoms' charges, and gives any maximum of the density on a bond between two like atoms of a non-metal or metalloid to those atoms.", "Electrons between the atoms, as in an electride, count as an atom's unless the density has a maximum there.", "The values leave out spin–orbit coupling."], "caution": "The crystal's structure or ground state is in some doubt; see the notes after the results.", "structure": {"cell": {"a": 8.769, "b": 12.968, "c": 6.347, "beta": 119.22}, "sites": [["Rh", "4e", 0, 0.0097, 0.25], ["Au", "4e", 0, 0.373, 0.25], ["Bi", "8f", 0.1316, 0.1696, 0.5995], ["Bi", "8f", 0.2182, 0.4358, 0.814]], "relaxed_in": "r²SCAN+rVV10", "starting_structure": "a calculated one from the Alexandria database"}, "values": {"mean_charges_e": {"Rh": -0.63, "Au": -0.66, "Bi": 0.32}, "mean_basin_volumes_Å3": {"Rh": 18.4, "Au": 26.4, "Bi": 28.2}}, "ground_state": {"method": "r²SCAN+rVV10", "program": "our DFT code", "energy_above_hull_meV_per_atom": 79, "magnetic_order": "none"}, "notes_on_the_results": {"notes": ["The remaining notes are on the crystal's structure and ground state.", "Another structure of this formula, one from Alexandria in space group P4/mmm, lies 49 meV per atom below the crystal."]}, "run_times": {"this_property": ["Our DFT code, r²SCAN+rVV10 single point with Bader charges (12 atoms, 320 k-points): 38 s on 16 vCPUs (Intel Xeon)."]}}